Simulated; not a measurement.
{"formula": "SrIrAuGa2", "space_group": "P4/nmm", "property": "electric field gradients and quadrupole couplings", "method": {"name": "r²SCAN", "program": "dft", "known_error": "These runs use's own PAW data, which differ from the ground state's."}, "notes": ["The gradients are for atoms at rest. Vzz is the tensor's principal value of largest size. A coupling is the size of eQVzz/h, for the isotope's tabulated quadrupole moment Q (Stone, IAEA, INDC(NDS)-0833, 2021). A site's number counts its element's sites in the structure's order.", "Spin–orbit coupling is left out, which can move the gradients at and beside Ir and Au. In our tests it moved some heavy elements' by next to nothing, and Bi's in Bi₂Se₃ by over half."], "caution": "Some of these results are doubtful; see the notes after them.", "structure": {"origin_choice": 2, "cell": {"a": 4.484, "c": 10.068}, "sites": [["Sr", "2c", 0.25, 0.25, 0.2533], ["Ir", "2c", 0.25, 0.25, 0.6187], ["Au", "2a", 0.75, 0.25, 0], ["Ga", "2b", 0.75, 0.25, 0.5], ["Ga", "2c", 0.25, 0.25, 0.8617]], "relaxed_in": "r²SCAN", "starting_structure": "a calculated one from the Open Quantum Materials Database"}, "values": {"sites": {"Sr": {"Vzz_1e21_V_per_m2": 1.7, "asymmetry": 0.0, "isotope": "87Sr", "quadrupole_coupling_size_MHz": 12.5, "highest_NQR_line_MHz": 2.08}, "Ir": {"Vzz_1e21_V_per_m2": -6.93, "asymmetry": 0.0, "isotope": "191Ir", "quadrupole_coupling_size_MHz": 137, "highest_NQR_line_MHz": 68.4}, "Au": {"Vzz_1e21_V_per_m2": 15.7, "asymmetry": 0.0, "Vzz_axis": "along c", "isotope": "197Au", "quadrupole_coupling_size_MHz": 208, "highest_NQR_line_MHz": 104}, "Ga1": {"Vzz_1e21_V_per_m2": 1.81, "asymmetry": 0.0, "isotope": "69Ga", "quadrupole_coupling_size_MHz": 7.5, "highest_NQR_line_MHz": 3.75}, "Ga2": {"Vzz_1e21_V_per_m2": -5.67, "asymmetry": 0.0, "isotope": "69Ga", "quadrupole_coupling_size_MHz": 23.5, "highest_NQR_line_MHz": 11.7}}}, "ground_state": {"method": "r²SCAN", "program": "dft", "energy_above_hull_meV_per_atom": 41, "magnetic_order": "none"}, "notes_on_the_results": {"notes": ["By Löwdin's projections in the DFT code, Au's d orbitals hold 9.62 electrons, and dxy + dx²−y² − (dxz + dyz)/2 − dz² is 0.00, with z along the axis of Vzz. These counts move charge from anions to cations, so they compare only between sites with like neighbours, and to about 0.03 electron. A positive imbalance makes Vzz more positive, but uneven p orbitals, which aren't counted, often outweigh it.", "The gradient at Au is less sure than the known error says. Those of linear gold(I) were 11 to 38% too small, and those of square-planar gold(III) up to 1.9 mm/s off, most of all where the measured one is near zero.", "The gradient at Ir is less sure than the known error says.", "At Sr, Ir, Ga1 and Ga2, a coarser mesh of k-points may change the gradient by up to a quarter, or by 0.04 × 10²¹ V/m² where it is small."]}, "run_times": {"this_property": ["r²SCAN single point with electric field gradients (10 atoms, 1,960 k-points): 2.1 min on 4 vCPUs (Intel Xeon).", "r²SCAN single point with electric field gradients on a coarser k-mesh as a check (10 atoms, 968 k-points): 45 s on 4 vCPUs (Intel Xeon).", "r²SCAN single point (10 atoms, 432 k-points): 29 s on 4 vCPUs (AMD EPYC).", "Together these used 13 vCPU-minutes."]}}